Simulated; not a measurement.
{"formula": "InGa3O6", "space_group": "P-1", "property": "large polarons", "method": {"name": "r²SCAN, by Fröhlich's model and Feynman's solution of it, from the band masses, the Born charges and the vibrations at Γ", "program": "dft", "known_error": "In our tests on six simple semiconductors and halides, the electrons' coupling lay within 20% of the value that follows from measurements in five (listed by Devreese, arXiv:cond-mat/0004497) and was half of it in CuCl (whose measured phonon we took from memory), and holes, edges of d or f bands and compounds of Pb, Bi or Po weren't tested."}, "notes": ["Spin–orbit coupling is left out. Where an edge is made of the levels of In, other than s levels, it can change that carrier's mass severalfold, and the other values change with the mass.", "Masses are in electron masses, at the polar phonons' energy from each band edge, and α is the Fröhlich coupling. The model leaves out short-range forces, which can trap a carrier whatever its α.", "Here k is in the reciprocal vectors of the cell that is given.", "The remaining notes are on the crystal's structure and ground state.", "The gap in r²SCAN is typically 20 to 30% too narrow, by our tests."], "structure": {"cell": {"a": 6.289, "b": 6.498, "c": 6.677, "alpha": 72, "beta": 61.95, "gamma": 75.79}, "sites": [["In", "2i", 0.0768, 0.3118, 0.195], ["Ga", "2i", 0.1081, 0.1729, 0.7089], ["Ga", "2i", 0.4052, 0.8117, 0.2941], ["Ga", "2i", 0.4222, 0.6883, 0.8169], ["O", "2i", 0.0628, 0.6664, 0.0614], ["O", "2i", 0.1295, 0.9665, 0.2635], ["O", "2i", 0.2392, 0.3233, 0.4042], ["O", "2i", 0.3013, 0.6778, 0.6035], ["O", "2i", 0.3683, 0.0101, 0.7688], ["O", "2i", 0.4555, 0.3527, 0.9321]], "relaxed_in": "r²SCAN", "starting_structure": "an ordered model of a disordered alloy, made by putting other elements into a structure from the Materials Project or the Crystallography Open Database and relaxing it with the learned potential PET-OMat"}, "values": {"electron_frohlich_coupling": 1.2, "electron_polaron_binding_meV": 83, "electron_polaron_mass_m_e": 0.32, "hole_frohlich_coupling": null, "hole_polaron_binding_meV": null, "hole_polaron_mass_m_e": null, "mean_longitudinal_polar_phonon_meV": 68}, "ground_state": {"method": "r²SCAN", "program": "dft", "energy_above_hull_meV_per_atom": 12, "magnetic_order": "none"}, "notes_on_the_results": {"notes": ["ε∞ is 3.85 and ε₀ is 10.7, and 1/ε∞ − 1/ε₀, as a mean over directions, is 0.166. The longitudinal polar modes that screen most lie between 35 and 95 meV.", "Electrons, at Γ: the conductivity mass is 0.25, and α uses ⟨√m⟩² = 0.25. Summed over the polar modes, α is 1.20, and with a mean phonon of 68 meV the length √(ħ/2mω) is 15.0 Å. The polaron is bound by 82.8 meV, and its mass is 0.32.", "Holes, at a point near k = (0.33, 0.1, 0.17): the conductivity mass is 3.7, and α uses ⟨√m⟩² = 4.6. Summed over the polar modes, α is 5.04, and with a mean phonon of 69 meV the length √(ħ/2mω) is 3.4 Å. The polaron is bound by 377 meV, and its mass is 41. With the band's anisotropy, the coupling adds to the polaron's mass, to first order, as α = 8.87 would in a round band. By direction and band, the masses run from about 0.68 to 19 or more, so one mass stands for them only roughly. The polaron's mass is unsure, since at so strong a coupling it rises steeply with any error in α, and the carrier may trap itself. The conductivity mass and the polaron's mass are unsure, since they depend on how the band is interpolated and averaged between the calculated directions. None of these numbers for the holes counts as a value, since in r²SCAN another valley at a point near k = (0.22, 0.49, 0.48), or a flat stretch of the band, lies within 0.05 eV of their edge, and the model leaves that out.", "Each band within 0.12 eV of an edge is calculated out to 0.4 Å⁻¹ from it, and interpolated smoothly between the calculated directions. The conductivity mass is from the carriers' mean squared speed in those bands, by Boltzmann's weights. Their kT is set to two fifths of the phonons' energy, so that a parabolic band's current would be carried at that energy.", "For the coupling and the range of masses, a band is taken as a parabola in each direction, which understates α and the polaron's mass where it flattens further out. Where it doesn't reach the phonons' energy, the parabola is fitted where it comes nearest to that, and is rough. In the coupling, a split-off band counts by its Boltzmann factor at 300 K, or is left out if it's over 0.04 eV away and flat in some direction. A polaron's mass is the conductivity mass times the factor that Feynman's whole solution gives for the ellipsoid that best fits its band."]}, "run_times": {"this_property": ["r²SCAN DFPT Γ-point phonons, permittivity and Born charges with their ground state (20 atoms, 80 k-points, 80-point k-mesh for the density and further k-points of its own for the field's response): 2.5 min on 16 vCPUs (AMD EPYC).", "r²SCAN single point with band energies, 4 runs (20 atoms, 48 k-points): from 8 s (bands at 45 k-points) to 25 s (bands at 392 k-points) on 16 vCPUs (AMD EPYC), summing to 59 s.", "Together these used 55 vCPU-minutes."]}}